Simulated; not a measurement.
{"formula": "Ba2AuAl4Ge3", "space_group": "P-4m2", "property": "orbital make-up of the electronic states", "method": {"name": "r²SCAN, with Löwdin's projections of the states", "program": "our DFT code", "known_error": "In our tests on 61 crystals, our DFT code and VASP agreed within 0.05 eV on a centre and 1 point on a share nine times in ten, but another choice of orbitals often changes a share by 10 to 60% of itself, and typically moves a centre by 0.1 eV, or by 0.3 for an early metal's d and 0.7 for a metal's p."}, "notes": ["Our DFT code projects the states on free atoms' orbitals, made orthogonal by Löwdin's method, and our own script averages over energy, so counts and shares are approximate.", "A shell's centre is the mean energy of the middle 80% of its filled states, over all its element's atoms, and its marks are the means around their 10% and 90% points. Its count includes its share of the bonds, so a formally empty shell has one too.", "Energies are from the Fermi level, and states are counted down to −12 eV, or −17 for Ba 5p, Al 3p, Ge 4s and Ge 4p. A shell may have gaps between its marks, so its centre is a mean and needn't be a level. Weight in a distant band can pull a mark far out, and the centre too.", "Densities of states are of both spins, and are converged to about 5%, except beside narrow peaks and in dips. Those at the Fermi level are averaged over about 0.1 eV, so beside a steep edge they take in its tail.", "The rest of the states lies in shells that aren't named, such as most elements' outer s, or in no orbital, as between the atoms. Most metals' empty p shells aren't projected on, so their neighbours' counts and shares take in part of that weight.", "The empty d shell of Ba is projected on for the shares, and not for the counts.", "The d shell of Ba is wide enough to take in part of the neighbours' states, so its weight at the Fermi level can be too high.", "These states are calculated without spin–orbit coupling, which would split Au 5d and Ba 5p."], "structure": {"cell": {"a": 4.653, "c": 10.542}, "sites": [["Ba", "2g", 0, 0.5, 0.2455], ["Au", "1a", 0, 0, 0], ["Al", "1c", 0.5, 0.5, 0.5], ["Al", "1d", 0, 0, 0.5], ["Al", "2g", 0, 0.5, 0.8843], ["Ge", "1b", 0.5, 0.5, 0], ["Ge", "2g", 0, 0.5, 0.6249]], "relaxed_in": "r²SCAN", "starting_structure": "a calculated one from the Alexandria database"}, "values": {"filled_shells": {"Ba 5p": {"electrons_per_atom": 5.9, "centre_eV": -13.97, "lower_mark_eV": -14.1, "upper_mark_eV": -12.7}, "Au 5d": {"electrons_per_atom": 9.6, "centre_eV": -5.26, "lower_mark_eV": -6.2, "upper_mark_eV": -4.0}, "Al 3p": {"electrons_per_atom": 2.1, "centre_eV": -4.12, "lower_mark_eV": -10.4, "upper_mark_eV": -0.7}, "Ge 4s": {"electrons_per_atom": 1.4, "centre_eV": -8.98, "lower_mark_eV": -10.6, "upper_mark_eV": -3.8}, "Ge 4p": {"electrons_per_atom": 3.2, "centre_eV": -3.48, "lower_mark_eV": -6.7, "upper_mark_eV": -1.4}}, "states_at_the_fermi_level_per_eV_per_atom": 0.25, "mean_states_per_eV_per_atom_in_ranges_from_the_fermi_level": {"−1.5 to 0 eV": 0.29, "−0.3 to 0 eV": 0.28, "0 to 0.3 eV": 0.31, "0 to 1.5 eV": 0.45}, "shares_at_the_fermi_level_percent": {"Al 3p": 34, "Ba 5d": 22, "Ge 4p": 13, "Ge 4s": 6, "Au 5d": 2, "the rest": 23}, "states_at_the_fermi_level_per_eV_per_atom_of_its_element": {"Ba 5d": 0.28, "Au 5d": 0.046, "Al 3p": 0.21, "Ge 4s": 0.046, "Ge 4p": 0.11}}, "ground_state": {"method": "r²SCAN", "program": "our DFT code", "energy_above_hull_meV_per_atom": 103, "magnetic_order": "none"}, "notes_on_the_results": {"notes": ["Within 1.5 eV of the Fermi level the density of states, per eV and atom and averaged over about 0.1 eV, is highest (0.62) at +0.75 eV. Within 1.5 eV of the Fermi level it is lowest (0.21) at −1.45 eV."]}, "run_times": {"this_property": ["Our DFT code, r²SCAN single point with density of states, 2 runs (10 atoms, 256 k-points, 1,372-point k-mesh for the density of states): 29 to 31 s each on 16 vCPUs (AMD EPYC).", "Of these, the runs added for the analysis of the shells (methods run: r²SCAN) used 8.3 vCPU-minutes.", "Of these, the runs added for the analysis of the Fermi level (methods run: r²SCAN) used 7.7 vCPU-minutes.", "A calculation may also rest on runs that weren't added for it."]}}